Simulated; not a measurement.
{"material": "amorphous SiO₂/largely crystalline HfO₂ with an oxide layer of 50% Ra and 50% Th", "family": "dipole layers between amorphous silica and largely crystalline hafnia", "design": {"dopant": "Ra", "codopant": "Th", "share": 50}, "added_cations_1e14_per_cm2": {"Ra": 3.63, "Th": 3.63}, "method": "Learned potentials made this structure. NEP89 quenched the two films, and PET-MAD relaxed them, and then, with every mass set to 25 u, melted the middle of the stack at 5000 K, held it at 3200 K for 4.5 ps, cooled it to 1400 K in 9 ps and then to 100 K, and relaxed it. r²SCAN at 500 eV (PAW, Γ point, dipole correction) then relaxed it for up to 12 steps, towards 0.12 eV/Å. Atoms tagged 0 stayed where the potentials put them, and those tagged 2 moved as one body. The undoped stacks' and crystalline oxides' values were calculated beforehand in the DFT code, with the same PAW files. A threshold shift is the vacuum step of a blank, which is the same stack with a layer of HfO₂, less this stack's.", "check_against_measurements": "This method missed its check: for six elements, differences between mean shifts were 0.32 V off, where 0.25 was allowed and predicting no change gives 0.44. That supports a large change's direction, and not its size. The other quantities are unchecked. No measured shift was compared for Ra. No measured shift was compared for Th.", "limits": "There is no silicon channel, gate metal or fixed charge, and the layer was put at the interface by hand. The potentials have no explicit long-range electrostatics. PET-MAD's energies favour large dipoles more than r²SCAN's do, so it probably exaggerates differences between layers. The slab's free faces can set its gap. The melt's height is fixed by an assumed volume for each oxide, which the added thickness mostly repeats.", "note": "This is one small glass. Its step scatters from glass to glass by 0.6 to 1.2 V, depending on the layer, so only the mean of many is a prediction. A state's shares are as the DFT code divides it among the atoms, and another division would give other shares.", "zero_of_the_shifts": "The blank only adds HfO₂ to HfO₂, which should shift nothing, yet its vacuum step lies 0.26 ± 0.05 V from that of the stack with no layer, for an unknown cause. So the zero of these shifts is unsure by about that much, and those from the blank were mostly more negative than the measured ones.", "threshold_shift_of_all_cells_V": {"mean": -0.759, "standard_error": 0.076, "cells": 128, "mean_from_the_stack_with_no_layer": -0.494}, "r2SCAN": {"vacuum_step_hafnia_less_silica_eV": -0.24, "slab_gap_eV": 3.892, "highest_filled_state_shares": {"O": 0.94, "Si": 0.0, "Hf": 0.04, "Th": 0.02, "Ra": 0.0}, "lowest_empty_state_shares": {"O": 0.66, "Si": 0.18, "Hf": 0.01, "Th": 0.04, "Ra": 0.1}, "threshold_shift_V": -1.129, "largest_force_left_eV_per_angstrom": 0.361, "dopants": {"Ra": {"effective_coordination_number": 5.15, "oxygen_bond_angstrom": 2.747, "share_of_its_oxygens_on_Si": 0.35, "share_of_its_oxygens_on_Hf": 0.55}, "Th": {"effective_coordination_number": 5.52, "oxygen_bond_angstrom": 2.307, "share_of_its_oxygens_on_Si": 0.25, "share_of_its_oxygens_on_Hf": 0.65}}, "Si_O_Si_bridges": 45, "oxygens_on_one_Si": 6, "O_O_bonds": 0}, "structure_from_the_learned_potentials": {"cell_angstrom": [10.5, 10.5, 30.0], "elements": "O O Si O O O O Si Si O O Si O O O Si O O Si Si Si O O Si O O O Si O O Si Si O O O O O Si Si O O O Si Si O O Si O O Si O O O O O O O O O Si O Si Si O O O O Si Si O O Si Hf O O O Hf Hf O O O Hf O Hf O Hf Hf O O Hf Hf O O O O Hf O O O O Hf Hf O Hf Hf O O O O O O O O O Hf Hf Hf Hf O O O O O Hf O O Hf O O O O Hf O O O Hf Hf O O O Hf O O O Th O Th Ra O Th Ra O Th O O Ra O O O Ra O O O O", "tags": "10001011101011000110110111110011001110110101000100010101111001010000100011221212111121222222212221121212211211221112122212211111111212221122122111111111111111111111", "positions_angstrom": [[9.484, 4.884, 12.096], [0.514, 7.755, 8.077], [7.578, 5.099, 6.115], [5.448, 2.96, 7.47], [6.662, 9.695, 13.523], [6.96, 9.418, 5.898], [0.127, 8.148, 11.062], [0.463, 4.676, 12.705], [2.582, 0.615, 9.459], [1.35, 4.02, 5.531], [8.259, 7.028, 11.454], [0.034, 3.964, 6.516], [8.282, 9.317, 10.095], [4.239, 9.903, 12.901], [3.249, 5.728, 5.761], [6.077, 6.374, 8.369], [7.47, 6.648, 5.542], [9.71, 6.001, 9.652], [9.071, 1.628, 10.037], [3.808, 7.034, 6.525], [5.858, 4.719, 10.616], [0.376, 4.395, 14.239], [5.039, 7.69, 5.697], [8.172, 9.464, 14.112], [2.668, 8.118, 11.657], [1.207, 3.508, 11.772], [5.886, 9.819, 10.834], [5.623, 9.182, 12.354], [6.71, 7.757, 7.802], [0.316, 5.029, 7.707], [7.02, 10.378, 9.801], [2.769, 9.682, 12.237], [4.504, 6.445, 7.899], [2.979, 3.756, 7.602], [7.503, 4.496, 10.538], [1.466, 1.808, 9.563], [9.058, 9.274, 12.705], [4.164, 3.02, 8.426], [8.698, 5.557, 10.836], [8.579, 8.107, 14.947], [4.05, 3.232, 5.279], [1.775, 6.337, 9.807], [5.555, 2.891, 5.863], [9.011, 8.461, 11.283], [9.461, 0.794, 8.709], [3.743, 1.508, 8.835], [9.966, 0.881, 7.18], [7.552, 1.319, 10.42], [0.534, 10.145, 6.867], [2.902, 4.169, 6.011], [2.411, 9.718, 8.607], [5.892, 6.218, 9.942], [6.595, 4.036, 5.351], [5.432, 7.621, 12.427], [0.008, 2.388, 6.903], [8.592, 0.15, 15.119], [2.76, 0.183, 10.986], [1.641, 9.911, 13.325], [1.319, 6.101, 12.39], [0.559, 6.25, 8.718], [9.084, 4.483, 5.95], [0.563, 2.522, 10.676], [1.488, 8.949, 7.521], [4.805, 3.792, 9.745], [8.576, 0.774, 6.37], [6.12, 1.372, 5.688], [6.996, 5.216, 7.651], [7.029, 0.372, 6.624], [1.445, 7.202, 11.14], [2.605, 8.134, 6.635], [6.599, 0.377, 8.249], [6.583, 7.89, 6.178], [1.409, 2.008, 18.608], [0.268, 9.225, 20.717], [6.444, 5.581, 24.713], [1.525, 0.333, 22.907], [3.792, 3.758, 20.56], [2.636, 9.08, 23.189], [0.65, 9.525, 15.747], [9.302, 3.832, 22.709], [2.922, 0.57, 19.002], [9.477, 3.791, 20.386], [5.446, 6.732, 15.191], [6.918, 5.802, 19.486], [4.001, 2.083, 24.678], [2.036, 9.14, 19.006], [0.049, 0.33, 24.295], [4.055, 0.334, 22.713], [9.25, 2.083, 24.669], [2.639, 2.083, 23.198], [7.886, 5.581, 23.186], [9.248, 5.586, 24.665], [6.445, 9.076, 24.714], [0.162, 1.971, 20.273], [1.192, 2.081, 24.721], [5.3, 0.328, 24.298], [4.052, 3.83, 22.714], [8.308, 7.385, 18.934], [8.256, 2.074, 20.994], [6.771, 3.829, 22.907], [3.985, 7.044, 20.669], [5.299, 7.328, 24.292], [0.572, 0.082, 18.236], [5.3, 3.829, 24.299], [7.887, 2.08, 23.191], [6.105, 5.799, 17.62], [3.306, 8.706, 17.424], [1.522, 3.831, 22.908], [5.178, 2.345, 20.319], [3.189, 9.09, 20.853], [9.299, 7.33, 22.702], [6.772, 0.33, 22.904], [5.176, 5.231, 20.299], [0.112, 3.666, 18.439], [3.461, 3.628, 16.453], [0.047, 3.831, 24.297], [6.875, 9.033, 19.153], [2.636, 5.583, 23.192], [1.191, 5.584, 24.715], [9.303, 0.335, 22.707], [5.754, 7.585, 19.922], [4.05, 7.328, 22.708], [6.444, 2.077, 24.718], [4.132, 0.62, 20.616], [5.613, 10.44, 19.507], [3.607, 4.158, 14.572], [9.489, 0.33, 20.593], [2.736, 2.085, 21.127], [2.834, 3.592, 18.74], [2.694, 7.114, 19.206], [4.965, 2.433, 16.605], [0.047, 7.33, 24.289], [8.118, 9.076, 21.021], [1.518, 7.331, 22.897], [4.002, 9.079, 24.664], [7.886, 9.08, 23.184], [4.704, 7.12, 16.972], [8.156, 5.686, 21.104], [6.77, 7.33, 22.896], [1.193, 9.078, 24.714], [9.64, 7.484, 20.56], [9.251, 9.082, 24.659], [4.0, 5.584, 24.669], [0.045, 5.664, 20.217], [0.815, 7.814, 14.447], [6.192, 8.674, 17.289], [4.155, 6.02, 13.471], [6.816, 2.082, 18.336], [8.442, 10.401, 18.79], [1.159, 5.722, 18.161], [7.858, 5.626, 15.5], [2.858, 7.478, 14.663], [9.564, 9.082, 17.144], [3.264, 5.62, 16.993], [0.348, 7.895, 18.64], [0.358, 1.558, 14.523], [0.021, 6.781, 16.293], [5.408, 4.713, 12.138], [2.778, 5.477, 21.156], [4.268, 10.481, 15.835], [10.113, 1.312, 11.32], [9.76, 3.12, 9.845], [1.954, 2.262, 16.566], [8.061, 4.196, 19.011]]}, "structure_after_r2SCAN": {"cell_angstrom": [10.5, 10.5, 30.0], "elements": "O O Si O O O O Si Si O O Si O O O Si O O Si Si Si O O Si O O O Si O O Si Si O O O O O Si Si O O O Si Si O O Si O O Si O O O O O O O O O Si O Si Si O O O O Si Si O O Si Hf O O O Hf Hf O O O Hf O Hf O Hf Hf O O Hf Hf O O O O Hf O O O O Hf Hf O Hf Hf O O O O O O O O O Hf Hf Hf Hf O O O O O Hf O O Hf O O O O Hf O O O Hf Hf O O O Hf O O O Th O Th Ra O Th Ra O Th O O Ra O O O Ra O O O O", "tags": "10001011101011000110110111110011001110110101000100010101111001010000100011221212111121222222212221121212211211221112122212211111111212221122122111111111111111111111", "positions_angstrom": [[9.524, 4.905, 11.972], [0.514, 7.755, 8.077], [7.578, 5.099, 6.115], [5.448, 2.96, 7.47], [6.611, 9.67, 13.464], [6.96, 9.418, 5.898], [0.106, 8.146, 11.006], [0.429, 4.708, 12.728], [2.572, 0.626, 9.469], [1.35, 4.02, 5.531], [8.231, 7.032, 11.376], [0.034, 3.964, 6.516], [8.281, 9.334, 10.068], [4.212, 9.872, 12.819], [3.249, 5.728, 5.761], [6.077, 6.374, 8.369], [7.47, 6.648, 5.542], [9.656, 6.041, 9.554], [9.091, 1.644, 10.038], [3.808, 7.034, 6.525], [5.894, 4.68, 10.59], [0.197, 4.442, 14.244], [5.039, 7.69, 5.697], [8.12, 9.422, 14.066], [2.684, 8.084, 11.558], [1.201, 3.53, 11.804], [5.861, 9.874, 10.781], [5.6, 9.175, 12.27], [6.71, 7.757, 7.802], [0.316, 5.029, 7.707], [7.032, 10.399, 9.796], [2.733, 9.616, 12.203], [4.504, 6.445, 7.899], [2.979, 3.756, 7.602], [7.529, 4.479, 10.445], [1.486, 1.85, 9.57], [9.01, 9.273, 12.663], [4.164, 3.02, 8.426], [8.692, 5.572, 10.766], [8.491, 8.097, 14.926], [4.05, 3.232, 5.279], [1.731, 6.285, 9.844], [5.555, 2.891, 5.863], [8.996, 8.46, 11.257], [9.461, 0.794, 8.709], [3.743, 1.508, 8.835], [9.966, 0.881, 7.18], [7.568, 1.342, 10.403], [0.534, 10.145, 6.867], [2.902, 4.169, 6.011], [2.411, 9.718, 8.607], [5.883, 6.188, 9.929], [6.595, 4.036, 5.351], [5.439, 7.619, 12.246], [0.008, 2.388, 6.903], [8.474, 0.155, 15.043], [2.685, 0.176, 10.992], [1.607, 9.767, 13.294], [1.29, 6.147, 12.448], [0.559, 6.25, 8.718], [9.084, 4.483, 5.95], [0.573, 2.562, 10.684], [1.488, 8.949, 7.521], [4.798, 3.792, 9.723], [8.576, 0.774, 6.37], [6.12, 1.372, 5.688], [6.996, 5.216, 7.651], [7.029, 0.372, 6.624], [1.405, 7.193, 11.162], [2.605, 8.134, 6.635], [6.599, 0.377, 8.249], [6.583, 7.89, 6.178], [1.113, 2.265, 18.5], [-0.252, 9.539, 20.706], [6.014, 5.898, 24.529], [1.095, 0.65, 22.723], [3.487, 4.06, 20.412], [2.206, 9.397, 23.005], [0.486, 9.542, 15.689], [8.872, 4.149, 22.524], [2.688, 0.902, 18.79], [9.108, 4.093, 20.214], [5.407, 6.48, 15.087], [6.548, 6.102, 19.342], [3.572, 2.4, 24.493], [1.973, 9.466, 18.568], [-0.381, 0.647, 24.11], [3.625, 0.651, 22.529], [8.82, 2.4, 24.484], [2.209, 2.4, 23.014], [7.456, 5.898, 23.001], [8.819, 5.903, 24.48], [6.015, 9.393, 24.529], [-0.256, 2.207, 20.072], [0.763, 2.398, 24.537], [4.87, 0.645, 24.114], [3.622, 4.147, 22.53], [8.045, 7.682, 18.722], [7.846, 2.402, 20.82], [6.341, 4.146, 22.722], [3.749, 7.375, 20.476], [4.869, 7.645, 24.107], [0.347, 0.312, 18.071], [4.87, 4.146, 24.115], [7.458, 2.397, 23.007], [5.578, 6.093, 17.612], [3.007, 9.123, 16.931], [1.092, 4.148, 22.724], [4.836, 2.637, 20.218], [2.854, 9.359, 20.569], [8.869, 7.647, 22.518], [6.342, 0.647, 22.72], [4.884, 5.529, 20.298], [-0.127, 4.012, 18.423], [3.066, 3.802, 16.208], [-0.383, 4.148, 24.112], [6.526, 9.298, 18.928], [2.206, 5.9, 23.007], [0.762, 5.901, 24.531], [8.874, 0.652, 22.522], [5.574, 7.891, 19.94], [3.62, 7.646, 22.523], [6.014, 2.394, 24.533], [3.806, 0.918, 20.451], [5.292, 10.708, 19.368], [3.2, 4.263, 14.304], [9.05, 0.606, 20.429], [2.349, 2.399, 20.92], [2.562, 3.874, 18.586], [2.931, 7.453, 18.701], [4.648, 2.722, 16.372], [-0.383, 7.648, 24.104], [7.671, 9.392, 20.848], [1.089, 7.648, 22.712], [3.572, 9.396, 24.48], [7.456, 9.397, 22.999], [4.244, 7.306, 16.637], [7.777, 5.964, 20.95], [6.34, 7.647, 22.712], [0.764, 9.395, 24.529], [9.283, 7.795, 20.451], [8.821, 9.399, 24.475], [3.57, 5.901, 24.485], [-0.319, 5.956, 20.215], [0.963, 7.724, 14.704], [5.802, 8.87, 17.095], [4.23, 6.013, 13.36], [6.45, 2.377, 18.223], [8.115, 10.64, 18.55], [1.079, 5.946, 18.35], [7.791, 5.732, 15.905], [3.13, 7.629, 14.727], [9.37, 9.252, 17.091], [2.796, 5.789, 16.688], [0.308, 8.174, 18.675], [0.264, 1.451, 14.352], [-0.076, 6.879, 16.443], [5.481, 4.612, 12.109], [2.382, 5.858, 20.843], [4.509, 10.715, 15.505], [10.132, 1.337, 11.319], [9.779, 3.131, 9.819], [1.558, 2.507, 16.475], [7.758, 4.547, 18.77]]}, "run_times": ["melt and quench of 2 cells with the learned potential PET-MAD, 64 runs (164 atoms): 2,146 to 8,077 s each on 4 vCPUs (AMD EPYC, Intel Xeon).", "r²SCAN relaxation, 128 runs (164 atoms): 296 to 2,464 s each on 16 vCPUs (AMD EPYC, Intel Xeon).", "HSE06 single point, 4 runs (164 atoms): 992 to 1,272 s each on 16 vCPUs (Intel Xeon)."]}